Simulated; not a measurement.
{"formula": "CsNaSnF6", "space_group": "P312", "property": "spin–orbit splittings at the band edges", "method": {"name": "r²SCAN with spin–orbit coupling", "program": "dft", "known_error": "In our tests on 11 semiconductors with no atom heavier than tellurium, r²SCAN's split-off energies were typically 5% under the measured ones (in Carrier and Wei, arXiv:cond-mat/0403409), while its gaps are usually too narrow, and its spin splittings have had only one test against measurement (Sakano et al., arXiv:1205.3005)."}, "notes": ["The bands, and so the gap, were made self-consistent with spin–orbit coupling, with no atom moved.", "The remaining notes are on the crystal's structure and ground state.", "The gap of a halide in r²SCAN is typically 25 to 35% too narrow, by our tests."], "structure": {"cell": {"a": 5.815, "c": 6.305}, "sites": [["Cs", "1a", 0, 0, 0], ["Na", "1d", "1/3", "2/3", 0.5], ["Sn", "1f", "2/3", "1/3", 0.5], ["F", "6l", 0.4007, 0.0415, 0.6784]], "relaxed_in": "r²SCAN", "starting_structure": "a calculated one from the Alexandria database"}, "values": {"r²SCAN_gap_without_the_coupling_eV": 6.5, "r²SCAN_gap_with_the_coupling_eV": 6.48, "valence_top_at": "Γ", "conduction_bottom_at": "Γ", "valence_split_off_energy_eV": 0.069, "valence_spin_splitting_meV": 0, "valence_spin_splitting_coefficient_α_eV_Å": "under 0.05", "conduction_spin_splitting_meV": 0, "conduction_spin_splitting_coefficient_α_eV_Å": "under 0.05"}, "ground_state": {"method": "r²SCAN", "program": "dft", "energy_above_hull_meV_per_atom": 25, "magnetic_order": "none"}, "notes_on_the_results": {"notes": ["Without the coupling, the valence edge at Γ has three levels within 61 meV. With it, the second pair of levels there lies 51 meV lower than the first, and the third 107 meV lower. That fits one threefold level which the crystal field has split, with a split-off energy of 69 meV, though the levels' orbitals weren't examined.", "Without the coupling, the conduction edge isn't a threefold level that lies clear of the other bands, so it gets no split-off energy.", "Spins at the valence edge: the band's two branches lie within 1 meV of each other. Near Γ they have no splitting that is linear in k, or one with a coefficient under 0.05 eV Å. The fit gives about 0.014, which is too small to be resolved here.", "Spins at the conduction edge: the band's two branches lie within 1 meV of each other. Near Γ they have no splitting that is linear in k, or one with a coefficient under 0.05 eV Å.", "The remaining notes are on the crystal's structure and ground state.", "The crystal lies 25 meV per atom above another structure of this formula, a measured one (COD 1534509) in space group Pbcn."]}, "run_times": {"this_property": ["r²SCAN+SOC single point with band energies (9 atoms, 4×4×4 k-mesh, with a search for the band edges over many further k-points): 17 s on 16 vCPUs (Intel Xeon)."]}}